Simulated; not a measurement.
{"formula": "Sc2Co3Ga9", "space_group": "C2/c", "property": "electric field gradients and quadrupole couplings", "method": {"name": "r²SCAN", "program": "dft", "known_error": "In our tests on 74 crystals, 83 quadrupole couplings of various elements lay typically 10% from the measured ones, and within 25% four times in five, though small ones can be far off."}, "notes": ["The gradients are for atoms at rest. Vzz is the tensor's principal value of largest size. A coupling is the size of eQVzz/h, for the isotope's tabulated quadrupole moment Q (Stone, IAEA, INDC(NDS)-0833, 2021). A site's number counts its element's sites in the structure's order."], "caution": "Some of these results are doubtful; see the notes after them.", "structure": {"cell": {"a": 12.433, "b": 7.169, "c": 10.041, "beta": 114.36}, "sites": [["Sc", "8f", 0.1678, 0.0834, 0.2505], ["Co", "4c", 0.25, 0.25, 0], ["Co", "8f", 0.0856, 0.2436, 0.5004], ["Ga", "4e", 0, 0.3628, 0.25], ["Ga", "8f", 0.059, 0.0805, 0.9266], ["Ga", "8f", 0.1057, 0.4151, 0.0644], ["Ga", "8f", 0.1093, 0.3081, 0.7491], ["Ga", "8f", 0.2265, 0.4154, 0.4262]], "relaxed_in": "r²SCAN", "starting_structure": "a calculated one from the Alexandria database"}, "values": {"sites": {"Sc": {"Vzz_1e21_V_per_m2": 0.63, "asymmetry": 0.17, "isotope": "45Sc", "quadrupole_coupling_size_MHz": 3.34, "highest_NQR_line_MHz": 0.714}, "Co1": {"Vzz_1e21_V_per_m2": -1.8, "asymmetry": 0.96, "isotope": "59Co", "quadrupole_coupling_size_MHz": 18.3, "highest_NQR_line_MHz": 3.53}, "Co2": {"Vzz_1e21_V_per_m2": 2.1, "asymmetry": 0.25, "isotope": "59Co", "quadrupole_coupling_size_MHz": 21.4, "highest_NQR_line_MHz": 4.55}, "Ga1": {"Vzz_1e21_V_per_m2": -5.15, "asymmetry": 0.64, "Vzz_axis": "at 21° to its shortest bond (to Co)", "isotope": "69Ga", "quadrupole_coupling_size_MHz": 21.3, "highest_NQR_line_MHz": 11.4}, "Ga2": {"Vzz_1e21_V_per_m2": 6.05, "asymmetry": 0.06, "Vzz_axis": "at 65° to its shortest bond (to Co)", "isotope": "69Ga", "quadrupole_coupling_size_MHz": 25.0, "highest_NQR_line_MHz": 12.5}, "Ga3": {"Vzz_1e21_V_per_m2": 9.85, "asymmetry": 0.02, "Vzz_axis": "at 71° to its shortest bond (to Co)", "isotope": "69Ga", "quadrupole_coupling_size_MHz": 40.7, "highest_NQR_line_MHz": 20.4}, "Ga4": {"Vzz_1e21_V_per_m2": -5.46, "asymmetry": 0.62, "Vzz_axis": "at 20° to its shortest bond (to Co)", "isotope": "69Ga", "quadrupole_coupling_size_MHz": 22.6, "highest_NQR_line_MHz": 12.0}, "Ga5": {"Vzz_1e21_V_per_m2": 5.77, "asymmetry": 0.07, "Vzz_axis": "at 63° to its shortest bond (to Co)", "isotope": "69Ga", "quadrupole_coupling_size_MHz": 23.9, "highest_NQR_line_MHz": 11.9}}}, "ground_state": {"method": "r²SCAN", "program": "dft", "energy_above_hull_meV_per_atom": 0, "magnetic_order": "none"}, "notes_on_the_results": {"notes": ["By Löwdin's projections, Ga2's p orbital along the axis of Vzz holds 0.71 electrons, and the two across it 0.81 each on average; Ga3's p orbital along the axis of Vzz holds 0.60 electrons, and the two across it 0.81 each on average; Ga5's p orbital along the axis of Vzz holds 0.72 electrons, and the two across it 0.82 each on average. These counts move charge from anions to cations, so they compare only between sites with like neighbours, and to about 0.03 electron. In our tests such counts followed large changes of a gradient, but not always those of about 10%.", "At Sc, Co1 and Co2, a coarser mesh of k-points may change the gradient by up to a quarter, or by 0.04 × 10²¹ V/m² where it is small.", "Where the asymmetry is near 1, Vzz's sign and axis say little."]}, "run_times": {"this_property": ["r²SCAN single point with electric field gradients, 2 runs (28 atoms): 36 s (144 k-points) and 84 s (245 k-points) on 16 vCPUs (Intel Xeon).", "r²SCAN single point (28 atoms, 240 k-points): 1.9 min on 16 vCPUs (Intel Xeon).", "Together these used 62 vCPU-minutes."]}}